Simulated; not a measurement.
{"formula": "Ba2LaPtO6", "space_group": "Fm-3m", "property": "magnetocrystalline anisotropy and orbital moments", "method": {"name": "r²SCAN with spin–orbit coupling, by second variation with a local stand-in for r²SCAN's exchange–correlation kernel in the spins' response", "program": "dft", "known_error": "On 20 ferromagnetic metals in our tests, given their measured structures and orders, it had the measured easy direction for 15 and the anisotropy constant within a factor of two for 10, but another order can reverse its sign."}, "notes": ["These values belong to the calculated collinear order, which may well not be the real one, and another order would have others.", "The finest k-mesh has 216 points, with 95 empty bands and a smearing of 0.1 eV.", "By its cubic symmetry the crystal has no anisotropy of second order.", "The remaining notes are on the crystal's structure and ground state.", "Without a U, r²SCAN can turn an insulating oxide or halide with moments into a metal.", "The magnetic orders were compared without spin–orbit coupling, which is strong on Pt, and can change which is lowest.", "r²SCAN can give a metal moments that are too large, or that the real one lacks, and can choose the wrong order."], "caution": "The crystal's structure or ground state is in some doubt; see the notes after the results.", "structure": {"cell": {"a": 8.588}, "sites": [["Ba", "8c", 0.25, 0.25, 0.25], ["La", "4a", 0, 0, 0], ["Pt", "4b", 0.5, 0.5, 0.5], ["O", "24e", 0.2703, 0, 0]], "relaxed_in": "r²SCAN", "starting_structure": "a calculated one from the Open Quantum Materials Database"}, "values": {"anisotropy_constant_MJ_per_m3": null}, "ground_state": {"method": "r²SCAN", "program": "dft", "energy_above_hull_meV_per_atom": 0, "magnetic_order": "ferromagnetic"}, "notes_on_the_results": {"notes": ["None of the figures below is given as a value, since it is an oxide or a halide that comes out as a metal, which is often false and then spoils the anisotropy.", "Spin–orbit coupling is added to the collinear state by second variation. In r²SCAN the spin moments within atomic spheres are Pt 0.36, O 0.08 μB. The net spin moment gives μ₀M = 0.07 T.", "Orbital moments within atomic spheres, in second variation, with the spins along a, and positive where parallel to the atom's spin: Pt 0.198; O 0.016 μB.", "The remaining notes are on the crystal's structure and ground state.", "The Pt ions lie on a symmetry axis and, by a rough count from the net moment, may have their d level partly filled. Uniform strains that split it led to no clearly lower state, but no run started from a Jahn–Teller distortion that alternates from ion to ion. So r²SCAN could have missed a gap that needs such a distortion, or an order of the orbitals or charges.", "Spin–orbit coupling takes the ground state's largest spin moment from 0.36 to 0.18 μB."]}, "run_times": {"this_property": ["r²SCAN single point with force-theorem magnetic anisotropy (10 atoms, 6×6×6 k-mesh, spin-polarised): 32 s on 4 vCPUs (AMD EPYC)."]}}